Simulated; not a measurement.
{"formula": "La2Ni3AgGa4", "space_group": "P-4m2", "property": "optical response and colour of a metal", "method": {"name": "r²SCAN", "program": "dft", "known_error": "In our tests on 21 metals, its reflectance near 633 nm missed the measured one by 4 percentage points in the median, but by 19 to 28 in copper, TiN and AuAl₂, and in an earlier test by 38 in VN."}, "notes": ["The spectrum is that of independent particles, without local fields or spin–orbit coupling. The free electrons' damping isn't calculated, but taken as 0.1 eV. The transitions between bands are smeared by 0.1 eV, and their lifetimes, which would smooth peaks and dips, are left out.", "A reflectance is a flat surface's at normal incidence, and the colour is that of its mirror reflection in daylight. They and ε are means over polarisations. The film is free-standing and has that mean ε, and the sunlight is AM1.5G. The sphere is far smaller than the wavelength, and a value for a range is a mean over photon energy.", "r²SCAN misplaces the f levels of La, so the transitions from or to them are unreliable.", "The lowest plasmon is taken as the first energy at which ε₁ rises through zero with an ε₂ under 2, or under 5 if that zero is sharp. The strongest peak of energy loss can lie far higher. Over 8 eV ε₁ often grazes zero, so the plasmon can be many eV wide, and another zero could have counted. Its energy hasn't been tested against measurement."], "values": {"unscreened_plasma_energy_of_free_electrons_eV": 4.18, "least_unscreened_plasma_energy_over_polarisations_eV": 3.13, "polarisation_of_plasmon_and_onset": "across c", "lowest_plasmon_eV": 13.05, "interband_onset_eV": null, "reflectance_percent": {"450 nm": 49, "550 nm": 55, "633 nm": 60, "650 nm": 61}, "permittivity_at_633_nm": {"ε1": -7.3, "ε2": 15}, "interband_ε2": {"0.5 eV": 95, "0.75 eV": 53, "1 eV": 31, "1.25 eV": 21, "1.5 eV": 18, "2 eV": 14, "3 eV": 11, "5 eV": 6.8}, "plasmonic_quality_−ε1/ε2_at_633_nm": 0.48, "colour_CIELAB": {"L*": 79, "a*": 4, "b*": 6, "C*": 7}, "sunlight_absorbed_by_an_opaque_piece_percent": 37, "daylight_through_a_10_nm_film_percent": 34, "width_of_hyperbolic_range_eV": 0.0, "absorption_of_a_small_sphere_in_water_um2_per_um3": {"400 to 700 nm": 22, "700 to 1350 nm": 5.8}, "mean_interband_ε2_from_800_to_2500_nm": 38}, "structure": {"cell": {"a": 4.271, "c": 10.002}, "sites": [["La", "2g", 0, 0.5, 0.2574], ["Ni", "1a", 0, 0, 0], ["Ni", "2g", 0, 0.5, 0.6226], ["Ag", "1b", 0.5, 0.5, 0], ["Ga", "1c", 0.5, 0.5, 0.5], ["Ga", "1d", 0, 0, 0.5], ["Ga", "2g", 0, 0.5, 0.8619]], "relaxed_in": "r²SCAN", "starting_structure": "a calculated one from the Alexandria database"}, "ground_state": {"method": "r²SCAN", "program": "dft", "energy_above_hull_meV_per_atom": 55, "magnetic_order": "none"}, "notes_on_the_results": {"notes": ["The free electrons' plasma energy is 4.18 eV (4.6 across c and 3.1 along c). The plasmon is given for light polarised across c, where the crystal conducts best. That polarisation's ε₁ first rises through zero at 3.63 eV, but with an ε₂ of 7.0 that is too damped to count as a plasmon. The lowest zero that is sharp, or has little loss, is the plasmon at 13.05 eV.", "Up to 8 eV, the mean ε₂ of the transitions between bands has local peaks of 8.7 at 4.4 eV and 7.6 at 6.1 eV. For light polarised across c, the ε₂ of the transitions between bands is already over 1 at 0.3 eV, the lowest energy that is looked at, so no onset is given. A clear window, in which it stays under 1 just above the plasmon, is looked for only where the plasmon lies under 5 eV.", "At 633 nm, depending on the polarisation, it reflects 62% across c and 57% along c, a contrast of 5 points.", "The absorption of a small sphere of it in water has no strong, clear peak between 0.5 and 5 eV, but rises to 64 μm² per μm³ by 5 eV. The sphere's plasmon needs ε₁ near −3.5 and a small ε₂.", "From 4.98 eV to 5.71 eV, ε₁ is negative for one polarisation and positive for another, and that is the widest of several such stretches. But to count as hyperbolic it has to be larger in size than ε₂ in both, and no such range is 0.05 eV wide. Within that stretch it comes nearest at 5.39 eV, where ε is −1.0 + 5.6i across c and 1.1 + 6.1i along c."]}, "run_times": {"this_property": ["r²SCAN single point with independent-particle optics (10 atoms, 294 k-points, 147-point k-mesh for the optics, 171 bands, k·p interpolation between the k-points): 2.1 min on 4 vCPUs (AMD EPYC)."]}}